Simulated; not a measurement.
{"property": "binding energies and charge levels of a defect pair", "host": "bixbyite In₂O₃", "formula": "In2O3", "space_group": "Ia-3", "defect": "Ge on a site of In next to Ge on a site of In", "symbol": "Ge_In–Ge_In", "method": "The defects' values and the gaps are calculated by DFT, and not measured. The main ones are the hybrid HSE06's, with PBE0's and r²SCAN's beside them where those were obtained. The program is the DFT code, a plane-wave PAW code, at 420 eV, with one mean-value k-point in each supercell. In every functional the cell is held at r²SCAN's lattice, and the host's sites and the distances between them are r²SCAN's. At each charge r²SCAN relaxed many starts in the small cell (sites, bonds made or broken, spins and random moves), and the best of those in the main cell. HSE06 then relaxed the best few at the charges that might be stable, with further starts where a carrier might settle on one atom. PBE0, whose gap is wider, relaxed HSE06's lowest states again. Charged cells have Kumagai and Oba's correction (Phys. Rev. B 89, 195205), by our own code, with the static permittivity. Band edges are the perfect crystal's in the same functional, a hybrid's from a coarse mesh plus r²SCAN's change to a fine one, and they aren't shifted to the measured gap. As a check of the size, r²SCAN's lowest structures were relaxed again in the large cell. There is no spin–orbit coupling, dispersion term or vibrational energy. Each run's spin is collinear and fixed. Open shells with no net spin were tried only on dangling bonds in a covalent crystal, or where some moments had turned over by themselves. Holes on separate anions were mostly tried only with parallel spins, so their net spin is undecided.", "known_error": "Against 60 measured levels of pairs, most of them in Si and none a deep one in an oxide, this method's HSE06 missed by 0.09 eV on average and by at most 0.42, so close levels or spins may be in the wrong order, and 14 of the 60 came out metastable or at or beyond a band's edge. Against 18 measured binding energies HSE06 missed by 0.21 eV on average and by at most 0.74, nearly always binding too strongly. Other functionals' values weren't checked against measurements. Levels in wide-gap oxides and nitrides are probably less sure, since they move with the share of exact exchange. The large cell moved about 95% of r²SCAN's levels and bindings by 0.09 eV or less, though it tends to move a layered host's further. Searching 61 defects again, with three times the random moves, found a lower state in HSE06 for 5 of them, by 0.2 to 0.5 eV, and at 7 of 183 stable charges.", "definitions": "The two parts are nearest neighbours of their kinds of site, and an interstitial lies beside its partner or on an atom beside it. A binding energy is the separate parts' energy less the pair's, so it's positive where they attract. At a fixed charge the parts share it in the cheapest way that their counted states allow, which may leave a hole (h⁺) or an electron (e⁻) to the crystal. At a given Fermi level each has its own stable charge, and electrons come and go at that level. A neutral defect is the lowest of its neutral state and its charged ones with their carriers given to the crystal, at the band's edge or self-trapped. Each charge has the lowest sites, shape and spin that were found for it, so a level may join states on unlike sites. Levels are thermodynamic. Stable charges, structures and unlabelled values are HSE06's. A level at or just beyond an edge is of a localised state, and may lie inside the real gap, above all where HSE06's is too narrow. Another functional's values are for the same charges, from its own valence band, and may lie outside its own gap. They're left out where no such state was obtained in it, or its lowest isn't counted. A state isn't counted if a carrier has over 30% of its weight spread on the far half of the atoms, so shallow, hydrogen-like levels are missing, and such a donor or acceptor shows as charged across the gap. Nor is one in which the host breaks down at an extreme charge, by joining its anions with more holes than the parts bring or by further atoms leaving their sites, though most that have a milder charge's shape do count, as do most pairs with v_O at +2. Such states weren't searched in full. A state's energy is its cell's less the perfect cell's, with its electrons exchanged at the valence band's top and no reservoir for its atoms. Its nearest atoms are in Å from its middle. An atom's moment is the spin in its share of the cell, which can be a neighbour's dangling bond's. A small v is a vacancy.", "band_gap_eV": {"HSE06": 2.6, "PBE0": 3.3, "r2SCAN": 1.66}, "binding_energies": {"at_fixed_charge": [{"reaction": "Ge_In(+1) + Ge_In(+1) → Ge_In–Ge_In(+2)", "binding_eV": {"HSE06": -0.5, "PBE0": -0.49, "r2SCAN": -0.58, "r2SCAN_in_the_large_cell": -0.54}}], "by_fermi_level_in_HSE06": [{"fermi_level": "the host's own trapped hole's", "reaction": "Ge_In(+1) + Ge_In(+1) → Ge_In–Ge_In(+2)", "binding_eV": {"HSE06": -0.5}}, {"fermi_level": "mid-gap", "reaction": "Ge_In(+1) + Ge_In(+1) → Ge_In–Ge_In(+2)", "binding_eV": {"HSE06": -0.5}}, {"fermi_level": "the conduction band's bottom", "reaction": "Ge_In(+1) + Ge_In(+1) → Ge_In–Ge_In(+2)", "binding_eV": {"HSE06": -0.5}}], "between_neutral_defects_in_HSE06": {"binding_eV": {"HSE06": -0.5}, "with_their_carriers_in_the_crystal": ["Ge_In–Ge_In(+2)", "Ge_In(+1)"]}, "further_apart_in_r2SCAN": {"charge": 2, "about": "Some pairings beyond nearest neighbours, on the nearest pair's kinds of site, each relaxed once at its spin, with no search. A negative energy means that it's bound more strongly.", "pairings": [{"sites_apart_Å": 5.08, "energy_above_the_nearest_pair_eV": {"r2SCAN": 0.26}}, {"sites_apart_Å": 5.13, "energy_above_the_nearest_pair_eV": {"r2SCAN": 0.17}}, {"sites_apart_Å": 5.13, "energy_above_the_nearest_pair_eV": {"r2SCAN": 0.19}}]}}, "stable_charges_in_HSE06": [2], "charge_transition_levels": [], "parts_alone": {"Ge_In": {"stable_charges_in_HSE06": [1], "charge_transition_levels": []}}, "states": [{"method": "HSE06", "charge": 2, "stable_for_fermi_levels_eV": [0.0, 2.6], "net_spin_μB": 0, "structure": "One Ge lies on a 6-fold site of In, with 5 O at 1.83 to 2.05 Å. One Ge lies on a 6-fold site of In, with 5 O at 1.84 to 1.93 Å. Those two atoms are 3.68 Å apart.", "energy_eV": {"HSE06": 2607.808}, "of_which_Kumagai_Oba_correction_eV": 0.33, "nearest_atoms": ["Ge 1.24 0.17 -1.35", "Ge -1.24 -0.17 1.35", "O 2.59 0.94 -2.32", "O 0.63 1.24 0.02", "O -2.46 -1.30 2.15", "O -0.40 -1.30 0.15", "O 0.54 -1.16 -2.47", "O 2.42 -0.85 -0.30", "O -2.23 0.78 0.04", "O 0.11 -0.77 2.58", "O -1.84 1.23 2.52", "O 0.00 1.38 -2.45"], "next_state_found": {"method": "HSE06", "higher_by_eV": {"HSE06": 0.09}, "net_spin_μB": 0, "structure": "One Ge lies on a 6-fold site of In, with 6 O at 1.88 to 2.06 Å. One Ge lies on a 6-fold site of In, with 5 O at 1.86 to 1.92 Å. Those two atoms are 4.02 Å apart."}}], "search": {"charges_tried": [0, 1, 2], "r2SCAN_relaxations_in_the_small_cell": 179, "r2SCAN_relaxations_in_the_main_cell": 8, "HSE06_relaxations": 3}, "host_crystal": {"lattice": "relaxed in r²SCAN", "primitive_cell_Å": ["5.0785 5.0785 5.0785", "5.0785 -5.0785 -5.0785", "-5.0785 5.0785 -5.0785"], "atoms_Å": ["In 0.0000 0.0000 0.0000", "In 0.0000 5.0785 0.0000", "In 0.0000 0.0000 -5.0785", "In 5.0785 0.0000 0.0000", "In -2.1945 5.0785 -2.5393", "In 7.2731 0.0000 -2.5393", "In 2.1945 0.0000 -2.5393", "In 2.8840 5.0785 -2.5393", "In 2.5393 2.8840 0.0000", "In 2.5393 2.1945 -5.0785", "In 7.6178 2.1945 0.0000", "In -2.5393 2.8840 -5.0785", "In 0.0000 2.5393 -7.2731", "In 5.0785 2.5393 2.1945", "In 5.0785 2.5393 -2.8840", "In 0.0000 2.5393 -2.1945", "O 0.9685 1.4232 -3.7361", "O 4.1100 3.6553 -1.3424", "O -0.9685 3.6553 -3.7361", "O 6.0471 1.4232 -1.3424", "O 0.9685 8.7339 -1.3424", "O 4.1100 -3.6553 -3.7361", "O -0.9685 6.5017 -1.3424", "O 6.0471 -1.4232 -3.7361", "O 1.3424 6.0471 -3.6553", "O 3.7361 -0.9685 -1.4232", "O 1.3424 4.1100 -1.4232", "O 3.7361 0.9685 -3.6553", "O 3.7361 6.0471 3.6553", "O 1.3424 -0.9685 -8.7339", "O 3.7361 4.1100 1.4232", "O 1.3424 0.9685 -6.5017", "O 1.4232 6.4210 0.9685", "O 3.6553 -1.3424 -6.0471", "O 3.6553 6.4210 -0.9685", "O 1.4232 -1.3424 -4.1100", "O 3.6553 3.7361 -4.1100", "O 1.4232 1.3424 -0.9685", "O 1.4232 3.7361 -6.0471", "O 3.6553 1.3424 0.9685"], "static_permittivity_in_r2SCAN_xx_yy_zz": [10.5, 10.5, 10.5], "supercells": {"small": {"atoms": 80, "nearest_image_Å": 10.2}, "main": {"atoms": 160, "nearest_image_Å": 14.4, "matrix": [[-1, 1, 0], [-1, -1, -2], [-1, -2, -1]], "k_point": [-0.02, 0.52, -0.25]}, "large": {"atoms": 320, "nearest_image_Å": 17.6}}}, "notes_on_the_results": {"notes_with_values_in_HSE06_unless_they_name_another_method": ["In HSE06 the host traps a hole by itself, 0.11 eV from the band's edge, so a further one that a defect holds no more than 0.05 eV deeper isn't counted."]}, "run_times": ["search of many r²SCAN relaxations, four at a time, in the small cell, 5 runs (80 atoms): 515 to 1,289 s each on 16 vCPUs (AMD EPYC).", "r²SCAN relaxation, in the main cell, 13 runs: 63 to 171 s each on 8 vCPUs (AMD EPYC, Intel Xeon).", "HSE06 band edges, in the primitive cell (40 atoms): 15 s on 32 vCPUs (AMD EPYC).", "r²SCAN band edges, in the primitive cell, 2 runs (40 atoms): 7 to 12 s each on 32 vCPUs (AMD EPYC).", "HSE06 relaxation, in the main cell, 4 runs: 6 to 8 s each on one H100.", "r²SCAN relaxation, in the large cell: 54 s on 32 vCPUs (AMD EPYC).", "r²SCAN relaxation, in the large cell: 6 s on one H100.", "PBE0 relaxation, in the main cell, 2 runs: 6 to 7 s each on one H100.", "PBE0 band edges, in the primitive cell (40 atoms): 12 s on 32 vCPUs (AMD EPYC)."]}